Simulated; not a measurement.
{"formula": "PrP", "space_group": "Fm-3m", "property": "Seebeck coefficient against doping and temperature", "of": {"carriers": "electrons"}, "method": {"name": "Boltzmann equation at a constant relaxation time, on HSE06's bands without spin–orbit coupling, as our own script fitted them to its levels and r²SCAN's", "program": "Our DFT code and BoltzTraP2 26.3.1", "known_error": "In our tests on five undoped semimetals at 300 K, it had the wrong sign in two, and missed the measured coefficients by 8 to 79 μV/K, while it gave another, Fe₂VAl, a false gap of about 1 eV. In later tests with our DFT code on ScAs and WSi₂, whose bands overlap by over 1 eV, it had the right signs, and missed their small coefficients by up to 7 μV/K. Our only test on a doped crystal whose bands overlap by over 0.1 eV in r²SCAN was Cu₃SbSe₄, which is really a semiconductor, and there it missed measured coefficients by up to 370 μV/K. Those tests were with spin–orbit coupling."}, "notes": ["BoltzTraP2 interpolated the bands from 434 k-points that symmetry leaves distinct, and misses further points near the edges by about 2 meV.", "Each mass is that of one parabolic band with as many electrons and the same conductivity or Seebeck coefficient. Those are of the electrons alone, and count the undoped crystal's own among them.", "While one sign of carrier conducts, the coefficient depends on how the relaxation time changes with energy, and not on its length. The second set of values has scattering in proportion to the density of states, which in doped crystals missed measurements by more, nearly always falling short, and sometimes had the wrong sign. Among undoped semimetals it had the measured sign in CoSi, NbP, NbAs, TaAs and ScAs, but on r²SCAN's bands not in Fe₂VAl.", "Doping only moves the Fermi level in the static crystal's bands, which is crude at 10²¹ per cm³. Phonon drag and polarons are left out, and whether the crystal can be so doped or so heated isn't calculated.", "The remaining notes are on the crystal's structure and ground state.", "Pr is calculated as trivalent, with its 4f electrons held in the core, so their moment and levels are left out. Its PAW file is pslibrary's, regenerated with an added f projector that was set by agreement with VASP."], "caution": "Some of these results are doubtful; see the notes after them.", "values": {"net_doping_per_cm3": [1e+18, 1e+19, 1e+20, 1e+21], "seebeck_coefficient_microvolt_per_K": {"300 K": [-3, -3, -7, -16], "600 K": [-6, -7, -13, -33], "900 K": [-8, -9, -19, -47]}, "seebeck_coefficient_with_scattering_by_density_of_states_microvolt_per_K": {"300 K": [-4, -5, -7, -4], "600 K": [-10, -11, -15, -9], "900 K": [-16, -17, -21, -15]}, "conductivity_over_relaxation_time_1e18_per_ohm_m_s": {"300 K": [49, 50, 51, 110], "600 K": [52, 52, 53, 110], "900 K": [55, 55, 57, 110]}, "undoped_seebeck_coefficient_microvolt_per_K": {"300 K": -3, "600 K": -6, "900 K": -8}, "undoped_seebeck_coefficient_with_scattering_by_density_of_states_microvolt_per_K": {"300 K": -4, "600 K": -10, "900 K": -16}, "undoped_conductivity_over_relaxation_time_1e18_per_ohm_m_s": {"300 K": 49, "600 K": 52, "900 K": 55}, "undoped_carriers_of_each_sign_per_cm3": {"300 K": 1.6e+20, "600 K": 1.7e+20, "900 K": 2e+20}, "fermi_level_above_the_conduction_band_bottom_eV": {"300 K": [0.26, 0.27, 0.3, 0.66], "600 K": [0.26, 0.27, 0.3, 0.66], "900 K": [0.26, 0.27, 0.31, 0.65]}, "conductivity_mass_in_electron_masses": {"300 K": [0.15, 0.15, 0.16, 0.25], "600 K": [0.16, 0.16, 0.17, 0.26], "900 K": [0.17, 0.17, 0.18, 0.26]}, "seebeck_mass_in_electron_masses": {"300 K": [0.38, 0.38, 0.4, 0.55], "600 K": [0.39, 0.4, 0.41, 0.55], "900 K": [0.42, 0.42, 0.43, 0.56]}, "highest_power_factor_over_relaxation_time_1e10_W_per_m_K2_s": {"300 K": 3.1, "600 K": 12, "900 K": 24}, "doping_at_that_power_factor_per_cm3": {"300 K": 7e+20, "600 K": 1e+21, "900 K": 1e+21}, "seebeck_coefficient_at_that_power_factor_microvolt_per_K": {"300 K": -19, "600 K": -33, "900 K": -47}, "overlap_of_these_bands_eV": 0.47}, "structure": {"cell": {"a": 5.943}, "sites": [["Pr", "4a", 0, 0, 0], ["P", "4b", 0.5, 0.5, 0.5]], "relaxed_in": "r²SCAN+rVV10", "starting_structure": "a measured one from the Crystallography Open Database"}, "ground_state": {"method": "r²SCAN+rVV10", "program": "our DFT code", "energy_above_hull_meV_per_atom": 0, "magnetic_order_without_4f_moments": "none"}, "notes_on_the_results": {"notes": ["The bands are r²SCAN's, corrected by a fit to HSE06's own levels at 58 k-points. Near the edges the fit misses a point that is left out of it by about 2 meV, on average.", "The bands have an overlap of 0.47 eV, against an overlap of 0.57 eV in r²SCAN. A narrow gap or an overlap can change much with the method, and these results with it. The 4f electrons of Pr are held in the core. That leaves out their moments, which would scatter the carriers, and their levels, which may lie in the gap and trap them.", "Within 0.3 eV of their bottom, the conduction bands have minima at X (3 valleys). Valleys with a barrier of under 15 meV between them count as one.", "These bands leave out spin–orbit coupling, which our DFT code can't give with the PAW files that we made to hold 4f in the core. It would change the coefficient wherever it splits or moves a band's edge. In VASP's r²SCAN, the bands have an overlap of 0.56 eV with it, and an overlap of 0.54 eV without.", "If the real crystal has a gap, even HSE06 may leave it too narrow or closed, since the structure was relaxed without one, which can move the bonds that set it.", "The undoped crystal's own electrons and holes change the coefficient by 10 μV/K or more up to 10²⁰ per cm³ at 300 K, up to 10²⁰ at 600 K and up to 10²⁰ at 900 K, and the second set's often at heavier doping and lower temperature too. Those values hang on the overlap, and on giving electrons and holes the same relaxation time.", "The undoped values hang on the overlap, and the coefficient above all on the assumption that electrons and holes have the same relaxation time.", "The highest power factor is sought among the dopings of 10¹⁷ to 10²¹ per cm³ that give the coefficient the carriers' own sign, and leave the Fermi level within 0.5 eV of the overlap. At 600 and 900 K it is still rising at one of those limits. At 300, 600 and 900 K its coefficient is under 100 μV/K in size, so the carriers' own conduction of heat would leave a poor thermoelectric."]}, "run_times": {"this_property": ["Our DFT code, r²SCAN single point, 2 runs (2 atoms): 5 s (6×6×6 k-mesh) and 7 s (16×16×16 k-mesh) on 4 vCPUs (Intel Xeon).", "Our DFT code, r²SCAN single point with band energies, 9 runs (2 atoms, 1,024 k-points): from 4 s (bands at 33 k-points) to 8 s (bands at 241 k-points) on 4 vCPUs, summing to 58 s.", "Gaussian-process model of a hybrid's correction to the bands, 3 runs: 2 s each on 4 vCPUs (AMD EPYC), summing to 6 s.", "Our DFT code, HSE06 single point with band energies, 2 runs (2 atoms, 5×5×5 k-mesh, light settings): 36 s (bands at 20 k-points) and 50 s (bands at 28 k-points) on 16 vCPUs (AMD EPYC).", "BoltzTraP2, band interpolation and Boltzmann transport (2 atoms, 4 bands, 434 irreducible k-points): 29 s on 4 vCPUs (AMD EPYC).", "BoltzTraP2, band interpolation and search for valleys (2 atoms, 4 bands, 434 irreducible k-points): 33 s on 4 vCPUs (AMD EPYC).", "Together these used 32 vCPU-minutes."]}}